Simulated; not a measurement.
{"formula": "Cs2RbGa9", "space_group": "I-4m2", "property": "refractive index and optical absorption", "method": {"name": "r²SCAN by independent particles, moved to HSE06's gap, without excitons, local fields, phonons or spin–orbit coupling", "program": "dft", "known_error": "In our tests on 54 crystals with direct gaps over 1.2 eV, it missed the refractive index measured below the gap by 3% on average, while Abbe numbers were about a quarter too high, and absorption near the edge was often only half the measured."}, "notes": ["Coordinates of k are in the reciprocal axes of the conventional cell."], "caution": "The crystal's structure or ground state is in some doubt; see the notes after the results.", "values": {"refractive_index_at_long_wavelengths": 5.02, "electronic_permittivity": 25.2, "refractive_index_at_589_nm": 4.67, "refractive_index_at_589_nm_by_polarisation": {"across c": 4.18, "along c": 5.53}, "birefringence_at_long_wavelengths": 0.75, "birefringence_at_589_nm": 1.348, "abbe_number": null, "onset_of_direct_absorption_at_1_per_μm_eV": 0.76, "onset_above_band_gap_eV": 0.23, "onset_of_direct_absorption_at_10_per_μm_eV": 0.95, "direct_absorption_at_589_nm_per_μm": 62, "efficiency_of_an_ideal_solar_cell_0.5_μm_thick_by_direct_absorption_percent": 13.8}, "structure": {"cell": {"a": 6.38, "c": 15.066}, "sites": [["Cs", "4e", 0, 0, 0.1231], ["Rb", "2c", 0, 0.5, 0.25], ["Ga", "2d", 0, 0.5, 0.75], ["Ga", "8i", 0.192, 0, 0.3599], ["Ga", "8i", 0.2914, 0, 0.5256]], "relaxed_in": "r²SCAN", "starting_structure": "a calculated one from the Open Quantum Materials Database"}, "ground_state": {"method": "r²SCAN", "program": "dft", "energy_above_hull_meV_per_atom": 0, "magnetic_order": "none"}, "notes_on_the_results": {"notes": ["Every transition is moved up by 0.19 eV, which makes the least direct gap 0.75 eV, as in HSE06. The band gap in HSE06 is 0.53 eV, and without phonons nothing is absorbed between the two.", "The transition across r²SCAN's least direct gap, at a point near k = (0.37, 0.37, 1), is allowed: its Kane energy 2|p|²/m is 2.40 eV, as a mean over polarisations (3.6 across c and 0.00 along c). Another strong transition lies only 0.14 eV higher, and isn't counted.", "Some polarisation reaches 1 per μm at 0.75 eV, and at 0.88 eV all of them do, a spread of 0.13 eV. By axis, it is first reached at 0.75 eV across c and 0.88 eV along c.", "Up to 8 eV, the mean ε₂, smoothed by 0.1 eV, has peaks of 27 at 1.1 eV and 31 at 2.5 eV.", "Light of 589 nm lies above the direct gap, so the index there is the real part of a complex one, which we haven't tested and which can change fast with the wavelength. The mean index doesn't rise from 656 nm to 486, where it is 4.95 and 4.11, so it has no Abbe number.", "Sunlight (AM1.5G) offers 65.8 mA/cm² above the band gap of 0.53 eV, of which a film 500 nm thick on a mirror, with no reflection at its front, absorbs 56.7 by direct transitions. With only the radiative loss of a perfect absorber with that gap, a film's efficiency would be 13.8%.", "The onsets share the error of HSE06's gap. In our tests on 27 semiconductors to which it gave under 1 eV, HSE06 missed the measured gap by 0.2 eV on average.", "The remaining notes are on the crystal's structure and ground state.", "In r²SCAN, a gap as narrow as this crystal's is often half the real one, or less."]}, "run_times": {"this_property": ["HSE06 single point with band energies (12 atoms, 75 k-points, bands at 12 k-points): 48 s on 16 vCPUs (AMD EPYC).", "r²SCAN single point with independent-particle optics (12 atoms, 147 k-points, 128 bands, k·p interpolation between the k-points): 77 s on 4 vCPUs (AMD EPYC).", "r²SCAN single point with independent-particle optics (12 atoms, 147 k-points, 1 k-point for the optics, 19 empty bands): 39 s on 4 vCPUs (AMD EPYC).", "Together these used 21 vCPU-minutes."]}}